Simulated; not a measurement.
{"formula": "K2WO4", "space_group": "C2/m", "property": "relaxed structure and ground state", "method": {"name": "revPBE", "program": "dft", "in_general": "The crystal is relaxed with density functional theory in a plane-wave PAW code, using revPBE, a GGA functional, with spin. DFT starts from a learned potential's guess (PET-MAD or PET-OMat) where that lies near the starting structure, and from the starting structure too where the guess goes far. A few collinear magnetic orders are tried wherever a moment survives, and the relaxation keeps the starting symmetry unless such an order lowers it. All this is at 0 K, for perfectly ordered crystals, without zero-point energy, spin–orbit coupling, a Hubbard U or long-range dispersion forces."}, "structure": {"cell": {"a": 12.795, "b": 6.435, "c": 7.857, "beta": 116.18}, "sites": [["K", "4i", 0.0111, 0, 0.2352], ["K", "4i", 0.3435, 0, 0.2494], ["W", "4i", 0.3212, 0, 0.7681], ["O", "4i", 0.1668, 0, 0.6167], ["O", "4i", 0.4045, 0, 0.6338], ["O", "8j", 0.145, 0.271, 0.0856]], "relaxed_in": "revPBE", "starting_structure": "a measured one from the Crystallography Open Database", "before_relaxation": {"space_group": "C2/m", "cell": {"a": 12.39, "b": 6.105, "c": 7.56, "beta": 115.96}, "sites": [["K", "4i", 0.01, 0, 0.235], ["K", "4i", 0.346, 0, 0.259], ["W", "4i", 0.3245, 0, 0.7725], ["O", "4i", 0.164, 0, 0.623], ["O", "4i", 0.416, 0, 0.649], ["O", "8j", 0.141, 0.261, 0.074]]}}, "values": {"volume_Å3_per_atom": 20.73, "density_g_per_cm3": 3.73, "formation_energy_eV_per_atom": -2.138, "band_gap_eV": 4.6, "least_direct_gap_eV": 4.73, "magnetic_order": "none"}, "measured": ["Measured at an unlisted temperature: a = 12.390 Å, b = 6.105 Å, c = 7.560 Å and β = 115.96° (Koster et al., Acta Crystallographica B 25, 1704, 1969; COD 2107025). The relaxed volume is 12.9% larger. In the measured cell, the relaxed fractional coordinates put every atom within 0.14 Å of its measured place."], "notes_on_the_results": {"notes": ["Relaxed K₂WO₄: space group C2/m, 14 atoms in the primitive cell, 20.73 Å³ per atom, 3.73 g/cm³", "Neighbours: K1 has 8 O (6 at 2.77 to 3.02 and 2 at 3.41 Å). K2 has 8 O at 2.77 to 3.41 Å. W has 4 O at 1.80 Å [WO₄ tetrahedron]. O1 has 1 W at 1.80 Å and 4 K (1 at 2.77, 1 at 2.98 and 2 at 3.41 Å). O2 has 1 W at 1.80 Å and 4 K (1 at 2.77, 1 at 2.94 and 2 at 3.41 Å). O3 has 1 W at 1.80 Å and 4 K at 2.88 to 3.08 Å. The shortest K–K distance is 3.58 Å and K–W 3.66 Å.", "Formation energy: −2.138 eV per atom, from bcc K (space group Im-3m), bcc W (space group Im-3m) and O₂ molecules.", "Magnetism: no moments survive from a start with parallel spins.", "Band gap (revPBE): 4.60 eV, indirect, from the zone-boundary point k = (1, 0, −0.5) to Γ. The least direct gap is 4.73 eV, at Γ. Here k is in the reciprocal axes of the conventional cell."]}, "run_times": {"this_calculation": ["revPBE single point, 2 runs (14 atoms): 8 s (36 k-points, spin-polarised) and 11 s (144 k-points) on 4 vCPUs (AMD EPYC).", "revPBE relaxation (14 atoms, 36 k-points, 7 steps): 12 s on 4 vCPUs (AMD EPYC).", "revPBE single point with band energies, 3 runs (14 atoms, 36 k-points): from 5 s (bands at 15 k-points) to 11 s (bands at 79 k-points) on 4 vCPUs (AMD EPYC), summing to 22 s.", "Together these used 3.5 vCPU-minutes."]}}